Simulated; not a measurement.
{"formula": "TiVSnC", "space_group": "P-3m1", "property": "electric field gradients and quadrupole couplings", "method": {"name": "r²SCAN", "program": "dft", "known_error": "In our tests on 74 crystals, 83 quadrupole couplings of various elements lay typically 10% from the measured ones, and within 25% four times in five, though small ones can be far off."}, "notes": ["The gradients are for atoms at rest. Vzz is the tensor's principal value of largest size. A coupling is the size of eQVzz/h, for the isotope's tabulated quadrupole moment Q (Stone, IAEA, INDC(NDS)-0833, 2021). A site's number counts its element's sites in the structure's order.", "Spin–orbit coupling is left out, which can move the gradients at and beside Sn. In our tests it moved some heavy elements' by next to nothing, and Bi's in Bi₂Se₃ by over half.", "The remaining notes are on the crystal's structure and ground state.", "r²SCAN puts grey tin, the reference for Sn, about 0.1 eV per atom too far below white tin, the metal (against the real difference in Mehl et al., arXiv:2010.07168). So a metal's formation energy can be about 0.1 eV too high for each Sn atom, as our fit to measured intermetallics also finds, with a wide scatter. That changes its energy above the hull only where elemental Sn is a competing phase."], "caution": "Some of these results are doubtful; see the notes after them.", "values": {"sites": {"Ti": {"Vzz_1e21_V_per_m2": 2.38, "asymmetry": 0.0, "isotope": "49Ti", "quadrupole_coupling_size_MHz": 14.2, "highest_NQR_line_MHz": 3.04}, "V": {"Vzz_1e21_V_per_m2": 1.48, "asymmetry": 0.0, "Vzz_axis": "along c", "isotope": "51V", "quadrupole_coupling_size_MHz": 1.86, "highest_NQR_line_MHz": 0.4}, "Sn": {"Vzz_1e21_V_per_m2": -27.9, "asymmetry": 0.0}, "C1": {"Vzz_1e21_V_per_m2": 0.12, "asymmetry": 0.0}, "C2": {"Vzz_1e21_V_per_m2": 0.16, "asymmetry": 0.0}}}, "structure": {"cell": {"a": 3.142, "c": 13.24}, "sites": [["Ti", "2d", "1/3", "2/3", 0.0846], ["V", "2d", "1/3", "2/3", 0.4274], ["Sn", "2d", "1/3", "2/3", 0.7403], ["C", "1a", 0, 0, 0], ["C", "1b", 0, 0, 0.5]], "relaxed_in": "r²SCAN", "starting_structure": "a calculated one, made by putting other elements into a structure from the Materials Project or the Crystallography Open Database and relaxing it with the learned potential PET-OMat"}, "ground_state": {"method": "r²SCAN", "program": "dft", "energy_above_hull_meV_per_atom": 22, "magnetic_order": "none"}, "notes_on_the_results": {"notes": ["By Löwdin's projections, V's d orbitals hold 3.92 electrons, and dxy + dx²−y² − (dxz + dyz)/2 − dz² is −0.01, with z along the axis of Vzz. These counts move charge from anions to cations, so they compare only between sites with like neighbours, and to about 0.03 electron. A positive imbalance makes Vzz more positive, but uneven p orbitals, which aren't counted, often outweigh it.", "At Ti, Sn, C1 and C2, a coarser mesh of k-points may change the gradient by up to a quarter, or by 0.04 × 10²¹ V/m² where it is small."]}, "run_times": {"this_property": ["r²SCAN single point with electric field gradients, 2 runs (8 atoms): 7 s (2,000 k-points) and 15 s (4,500 k-points) on 16 vCPUs (AMD EPYC).", "r²SCAN single point (8 atoms, 972 k-points): 15 s on 4 vCPUs (AMD EPYC).", "Together these used 6.9 vCPU-minutes."]}}